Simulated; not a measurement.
{"formula": "Fe4O5", "space_group": "Cmc2_1", "property": "the elastic constants, and the bulk, shear and Young's moduli", "method": {"name": "small strains, starting from the crystal as relaxed in RPBE", "program": "our DFT code", "run_in": "RPBE", "as_run": ["Our DFT code strained the relaxed crystal, in RPBE."], "in_general": "The cell is strained slightly along each independent direction, its atoms are relaxed, and the elastic constants are read from the stresses, in the ground state's own method and magnetic order. The moduli are Hill's means for a dense polycrystal at 0 K. They say how a perfect crystal gives at first, and nothing of when it yields or breaks. Our DFT code, VASP or ABINIT gives the forces and stresses, and our own scripts fit the constants to them. Outside our DFT code they also relax the atoms, and they correct VASP's stress for its cutoff.", "caveats": ["The ground state's runs didn't search the filling of the open d or f shell, so a state of lower energy, perhaps with a gap, may have been missed."]}, "notes": ["Our DFT code strained the relaxed crystal, in RPBE."], "caution": "Some of these results are doubtful; see the notes after them.", "structure": {"cell": {"a": 2.86, "b": 10.028, "c": 12.865}, "sites": [["Fe", "4a", 0, 0.0069, 0], ["Fe", "4a", 0, 0.2383, 0.1277], ["Fe", "4a", 0, 0.2529, 0.8704], ["Fe", "4a", 0, 0.4913, 0.251], ["O", "4a", 0, 0.1256, 0.3019], ["O", "4a", 0, 0.1529, 0.7129], ["O", "4a", 0, 0.3478, 0.0015], ["O", "4a", 0, 0.3972, 0.3995], ["O", "4a", 0, 0.4158, 0.6134]], "relaxed_in": "RPBE", "starting_structure": "a measured one from the Crystallography Open Database"}, "values": {"bulk_modulus_in_GPa": 159, "shear_modulus_in_GPa": 51, "Young's_modulus_in_GPa": 137}, "notes_on_the_results": {"notes": ["Elastic constants in GPa (atoms relaxed under strains of about 2%, x along a and y in the plane of a and b): C₁₁ = 274, C₁₂ = 118, C₁₃ = 105, C₂₂ = 283, C₂₃ = 126, C₃₃ = 200, C₄₄ = 52.3, C₅₅ = 28.3, C₆₆ = 50.9.", "A polycrystal, by Hill's mean: bulk modulus 159 GPa, shear modulus 50.5 GPa, Young's modulus 137 GPa, Poisson's ratio 0.36.", "A strain moves atoms by up to 0.08 Å, so a constant may depend on the strain's size."]}, "run_times": {"this_calculation": ["Our DFT code, RPBE relaxation in a fixed cell for the elastic constants, 4 runs (18 atoms, 2,000 k-points, spin-polarised): from 29 min (9 steps) to 53 min (13 steps) on 32 vCPUs (AMD EPYC), summing to 2.5 h.", "Our DFT code, RPBE relaxation in a fixed cell for the elastic constants, 3 runs (18 atoms, 2,000 k-points, spin-polarised): from 31 min (5 steps) to 82 min (11 steps) on 16 vCPUs (Intel Xeon), summing to 2.8 h.", "Our DFT code, RPBE single point for the elastic constants (18 atoms, 2,000 k-points, spin-polarised): 8.1 min on 16 vCPUs (Intel Xeon).", "Together these used 126 vCPU-hours."]}}